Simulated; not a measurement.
{"formula": "La4As2N2Se", "space_group": "C2/m", "property": "orbital make-up of the electronic states", "method": {"name": "r²SCAN+rVV10, with Löwdin's projections of the states", "program": "our DFT code", "known_error": "In our tests on 61 crystals, our DFT code and VASP agreed within 0.05 eV on a centre and 1 point on a share nine times in ten, but another choice of orbitals often changes a share by 10 to 60% of itself, and typically moves a centre by 0.1 eV, or by 0.3 for an early metal's d and 0.7 for a metal's p."}, "notes": ["Our DFT code projects the states on free atoms' orbitals, made orthogonal by Löwdin's method, and our own script averages over energy, so counts and shares are approximate.", "A shell's centre is the mean energy of the middle 80% of its filled states, over all its element's atoms, and its marks are the means around their 10% and 90% points. Its count includes its share of the bonds, so a formally empty shell has one too.", "What a shell has below the lowest energy that is counted, as in the 2s bands of N, O and F, is left out, so its count can be short.", "Energies are from the Fermi level, and states are counted down to −12 eV, or −17 for As 4s. A shell may have gaps between its marks, so its centre is a mean and needn't be a level. Weight in a distant band can pull a mark far out, and the centre too.", "Densities of states are of both spins, and are converged to about 5%, except beside narrow peaks and in dips. Those at the Fermi level are averaged over about 0.1 eV, so beside a steep edge they take in its tail.", "The rest of the states lies in shells that aren't named, such as most elements' outer s, or in no orbital, as between the atoms. Most metals' empty p shells aren't projected on, so their neighbours' counts and shares take in part of that weight.", "The d shell of La is wide enough to take in part of the neighbours' states, so its weight in the filled states and at the Fermi level can be too high.", "The f shell of La is empty in the free atom, so its count is mixed in from other states, and its weight in the filled states and at the Fermi level depends much on the projection.", "These states are calculated without spin–orbit coupling, which would split Se 4p."], "caution": "The crystal's structure or ground state is in some doubt; see the notes after the results.", "structure": {"cell": {"a": 15.895, "b": 4.251, "c": 8.53, "beta": 121.29}, "sites": [["La", "4i", 0.2336, 0, 0.3155], ["La", "4i", 0.4841, 0, 0.7264], ["As", "4i", 0.0904, 0, 0.6033], ["N", "4i", 0.323, 0, 0.6353], ["Se", "2a", 0, 0, 0]], "relaxed_in": "r²SCAN+rVV10", "starting_structure": "a calculated one from the Alexandria database"}, "values": {"filled_shells": {"La 5d": {"electrons_per_atom": 1.7, "centre_eV": -2.79, "lower_mark_eV": -7.6, "upper_mark_eV": -1.4}, "La 4f": {"electrons_per_atom": 0.2, "centre_eV": -1.95, "lower_mark_eV": -4.7, "upper_mark_eV": -0.7}, "As 4s": {"electrons_per_atom": 1.6, "centre_eV": -10.34, "lower_mark_eV": -11.9, "upper_mark_eV": -8.1}, "As 4p": {"electrons_per_atom": 3.7, "centre_eV": -2.39, "lower_mark_eV": -4.2, "upper_mark_eV": -0.7}, "N 2p": {"electrons_per_atom": 3.8, "centre_eV": -2.25, "lower_mark_eV": -3.1, "upper_mark_eV": -1.4}, "Se 4p": {"electrons_per_atom": 4.6, "centre_eV": -3.35, "lower_mark_eV": -4.0, "upper_mark_eV": -2.1}}, "states_at_the_fermi_level_per_eV_per_atom": 0.042, "mean_states_per_eV_per_atom_in_ranges_from_the_fermi_level": {"−1.5 to 0 eV": 0.26, "−0.3 to 0 eV": 0.06, "0 to 0.3 eV": 0.078, "0 to 1.5 eV": 0.23}, "shares_at_the_fermi_level_percent": {"As 4p": 45, "La 5d": 27, "N 2p": 10, "La 4f": 9, "the rest": 9}, "states_at_the_fermi_level_per_eV_per_atom_of_its_element": {"La 5d": 0.025, "La 4f": 0.008, "As 4s": 0.001, "As 4p": 0.083, "N 2p": 0.018, "Se 4p": 0.001}}, "ground_state": {"method": "r²SCAN+rVV10", "program": "our DFT code", "energy_above_hull_meV_per_atom": 96, "magnetic_order": "none"}, "notes_on_the_results": {"notes": ["Within 1.5 eV of the Fermi level the density of states, per eV and atom and averaged over about 0.1 eV, is highest (0.71) at −0.80 eV. It stays above half of that from −0.97 to −0.63 eV. Within 1.5 eV of the Fermi level it is lowest (0.038) at +0.05 eV.", "The remaining notes are on the crystal's structure and ground state.", "The ground state's bands, in r²SCAN+rVV10, touch or overlap only slightly, and that functional can close a real gap."]}, "run_times": {"this_property": ["Our DFT code, r²SCAN+rVV10 single point with density of states (9 atoms, 9×9×9 k-mesh, 17×17×17 k-mesh for the density of states): 2.8 min on 16 vCPUs (AMD EPYC)."]}}